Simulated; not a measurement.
{"formula": "KAg2SbS4", "space_group": "I-42m", "property": "infrared spectrum", "method": {"name": "r²SCAN+rVV10, from the harmonic vibrations at Γ and the Born charges, with the response to a field in r²SCAN", "program": "dft", "known_error": "In our tests of r²SCAN on 200 measured infrared and Raman lines of 41 crystals, half of the frequencies were within 1.6% and nine in ten within 7%, soft ones worst, but no intensity was compared with a measurement."}, "notes": ["By symmetry, the optical modes are 2A1 + 2B1, seen in Raman spectra alone; 4B2 + 6E, seen in both Raman and infrared spectra; and A2, seen in neither.", "Only a few kinds of bond are examined in naming a mode's motion, so it may also stretch others.", "The lines are at their harmonic, transverse frequencies, and a negative one is imaginary. Stability away from Γ wasn't calculated. Intensities are areas, averaged over directions and for a mole of the formula as it's written. A relative one has the largest as 100, and is null where symmetry forbids the line. Brackets give the direction of the field that is absorbed. Only the main shares of the kinetic energy are given.", "The values leave out spin–orbit coupling.", "The remaining notes are on the crystal's structure and ground state.", "r²SCAN+rVV10 puts Cu's and Ag's filled d levels too high, so such a compound's gap is typically 0.6 to 1.1 eV too narrow, and can close."], "caution": "Some of these results are doubtful; see the notes after them.", "values": {"infrared_active_lines": 10, "strongest_line_cm-1": 379, "its_intensity_km_per_mol": 462, "total_intensity_km_per_mol": 1543, "highest_polar_longitudinal_frequency_cm-1": 392, "lines": [{"frequency_cm-1": -11, "symmetry": "B1", "relative_intensity": null, "raman_active": true, "kinetic_energy": "Ag 100%"}, {"frequency_cm-1": 39, "symmetry": "E (⊥ c)", "relative_intensity": 2, "raman_active": true, "kinetic_energy": "S 41%, Ag 31%, K 22%"}, {"frequency_cm-1": 57, "symmetry": "B2 (∥ c)", "relative_intensity": 4, "raman_active": true, "kinetic_energy": "Ag 56%, S 22%"}, {"frequency_cm-1": 75, "symmetry": "E (⊥ c)", "relative_intensity": 0, "raman_active": true, "kinetic_energy": "Ag 73%"}, {"frequency_cm-1": 109, "symmetry": "B2 (∥ c)", "relative_intensity": 4, "raman_active": true, "kinetic_energy": "K 67%, Sb 23%"}, {"frequency_cm-1": 118, "symmetry": "E (⊥ c)", "relative_intensity": 11, "raman_active": true, "kinetic_energy": "Ag 33%, K 31%, Sb 28%"}, {"frequency_cm-1": 150, "symmetry": "A1", "relative_intensity": null, "raman_active": true, "kinetic_energy": "S 100%"}, {"frequency_cm-1": 150, "symmetry": "E (⊥ c)", "relative_intensity": 21, "raman_active": true, "kinetic_energy": "S 53%, K 36%"}, {"frequency_cm-1": 169, "symmetry": "B2 (∥ c)", "relative_intensity": 41, "raman_active": true, "kinetic_energy": "S 65%, Sb 22%"}, {"frequency_cm-1": 212, "symmetry": "B1", "relative_intensity": null, "raman_active": true, "kinetic_energy": "S 100%"}, {"frequency_cm-1": 218, "symmetry": "A2", "relative_intensity": null, "raman_active": false, "kinetic_energy": "S 100%"}, {"frequency_cm-1": 223, "symmetry": "E (⊥ c)", "relative_intensity": 85, "raman_active": true, "kinetic_energy": "S 82%"}, {"frequency_cm-1": 353, "symmetry": "A1", "relative_intensity": null, "raman_active": true, "kinetic_energy": "S 100%", "motion": "stretches Sb–S"}, {"frequency_cm-1": 364, "symmetry": "B2 (∥ c)", "relative_intensity": 64, "raman_active": true, "kinetic_energy": "S 79%, Sb 21%", "motion": "stretches Sb–S"}, {"frequency_cm-1": 379, "symmetry": "E (⊥ c)", "relative_intensity": 100, "raman_active": true, "kinetic_energy": "S 79%, Sb 21%", "motion": "stretches Sb–S"}]}, "structure": {"cell": {"a": 6.865, "c": 8.349}, "sites": [["K", "2a", 0, 0, 0], ["Ag", "4d", 0, 0.5, 0.25], ["Sb", "2b", 0, 0, 0.5], ["S", "8i", 0.1996, 0.1996, 0.3409]], "relaxed_in": "r²SCAN+rVV10", "starting_structure": "a measured one from the Crystallography Open Database"}, "ground_state": {"method": "r²SCAN+rVV10", "program": "dft", "energy_above_hull_meV_per_atom": 8, "magnetic_order": "none"}, "notes_on_the_results": {"notes": ["The second strongest line, at 223 cm⁻¹, is 85% as strong as the strongest, so a small error could make them change places.", "The Born charges, as means over directions and each element's atoms, are 1.24 for K, 1.14 for Ag, 3.17 for Sb and −1.67 for S. A line's dipole needn't follow from the mean Born charges, since their principal values run from 0.70 to 1.36 for Ag and from −2.34 to −1.27 for S.", "The lowest vibration at Γ, at 11i cm⁻¹, is too near zero to tell whether the crystal would distort."]}, "run_times": {"this_property": ["r²SCAN+rVV10 finite-difference Γ-point phonons with their ground state (8 atoms, 5×5×5 k-mesh): 3.0 min on 4 vCPUs (Intel Xeon Platinum 8259CL).", "r²SCAN DFPT permittivity and Born charges with their ground state (8 atoms, 5×5×5 k-mesh, further k-points of its own for the field's response): 24 s on 16 vCPUs (AMD EPYC).", "Together these used 18 vCPU-minutes."]}}